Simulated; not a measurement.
{"formula": "TiNiP", "space_group": "P-62m", "property": "a calculation that gave no result", "of": {"calculation": "magnetocrystalline anisotropy", "settings": {"functional": "r2SCAN", "self-consistent": false}}, "method": {"name": "magnetocrystalline anisotropy, for the crystal as relaxed in r²SCAN", "program": "dft"}, "caution": "The crystal's structure or ground state is in some doubt; see the notes after the results.", "structure": {"cell": {"a": 5.984, "c": 3.592}, "sites": [["Ti", "3f", 0.4093, 0, 0], ["Ni", "3g", 0.7453, 0, 0.5], ["P", "1a", 0, 0, 0], ["P", "2d", "1/3", "2/3", 0.5]], "relaxed_in": "r²SCAN", "starting_structure": "a calculated one from the Alexandria database"}, "ground_state": {"method": "r²SCAN", "program": "dft", "energy_above_hull_meV_per_atom": 40, "magnetic_order": "ferromagnetic"}, "notes_on_the_results": {"notes": ["The anisotropy is not settled, since the spins' response to spin–orbit coupling could not be solved.", "The remaining notes are on the crystal's structure and ground state.", "The crystal lies 40 meV per atom above another structure of this formula, one from the Materials Project in space group Pnma.", "DFT often gives a metal weak moments that the real one lacks, so this one's may not be real."]}, "run_times": {"this_calculation": ["r²SCAN single point with force-theorem magnetic anisotropy, stopped by an error (9 atoms, 539 k-points, spin-polarised): 27 s on 16 vCPUs (Intel Xeon)."]}}